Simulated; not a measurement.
{"formula": "CrCo5As", "space_group": "P4/mmm", "property": "Bader charges", "method": {"name": "r²SCAN, with Bader's analysis of the density", "program": "our DFT code", "known_error": "In our tests on over 100 crystals, our DFT code's and VASP's mean charges of an element differed by 0.01 e in the median, and by about 0.3 e at most, in perchlorates, where our DFT code's match a calculation with all the electrons."}, "notes": ["Sites are numbered by element in the order of the structure's list, and are given only where an element's atoms differ by 0.05 e or more.", "A Bader charge is not an oxidation state: in a salt it's usually smaller, and in an alloy it also counts how the atoms share the space.", "Our own script averages the atoms' charges, and gives any maximum of the density on a bond between two like atoms of a non-metal or metalloid to those atoms.", "Electrons between the atoms, as in an electride, count as an atom's unless the density has a maximum there.", "The remaining notes are on the crystal's structure and ground state.", "r²SCAN puts the magnetic metals Cr, Fe and Co too low in energy beside many of their compounds, so one that has been made can seem unstable, most of all where that element is among its competing phases.", "r²SCAN can give a metal moments that are too large, or that the real one lacks, and can choose the wrong order."], "values": {"mean_charges_e": {"Cr": 0.77, "Co": -0.06, "As": -0.45}, "charges_of_unlike_sites_e": {"Co1": -0.14, "Co2": -0.04}, "mean_basin_volumes_Å3": {"Cr": 9.8, "Co": 11.6, "As": 15.9}}, "structure": {"cell": {"a": 3.612, "c": 6.419}, "sites": [["Cr", "1a", 0, 0, 0], ["Co", "1c", 0.5, 0.5, 0], ["Co", "4i", 0, 0.5, 0.2636], ["As", "1d", 0.5, 0.5, 0.5]], "relaxed_in": "r²SCAN", "starting_structure": "a calculated one from the Alexandria database"}, "ground_state": {"method": "r²SCAN", "program": "our DFT code", "energy_above_hull_meV_per_atom": 278, "magnetic_order": "antiferromagnetic"}, "run_times": {"this_property": ["Our DFT code, r²SCAN single point with Bader charges (14 atoms, 576 k-points, spin-polarised): 64 s on 16 vCPUs (Intel Xeon)."]}}